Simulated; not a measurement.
{"formula": "Ag2CuTaTe4", "space_group": "P-42m", "property": "surface energy and band edges", "of": {"face": "(1 0 0)", "terminations": ["2 Te, with AgCuTa at 1.52 Å beneath it as cut", "Ag, with 2 Te at 1.63 Å beneath it as cut"]}, "method": {"name": "r²SCAN+rVV10 on a slab", "program": "dft"}, "notes": ["The cut breaks 5.3 Ag–Te (2.75 Å) bonds per nm², besides 2.7 Ag–Ta (3.15 Å) contacts, for the two new faces together.", "The slab's two sides differ, so its energy and stress are their means, and any pair of numbers is in the order of the terminations.", "The slab is bare and stoichiometric. A learned potential (PET-OMat) chose its cut.", "The values leave out spin–orbit coupling.", "The remaining notes are on the crystal's structure and ground state.", "r²SCAN+rVV10 puts Cu's and Ag's filled d levels too high, so such a compound's gap is typically 0.6 to 1.1 eV too narrow, and can close."], "caution": "Some of these results are doubtful; see the notes after them.", "structure": {"cell": {"a": 6.309, "c": 5.967}, "sites": [["Ag", "2e", 0.5, 0, 0], ["Cu", "1b", 0.5, 0.5, 0.5], ["Ta", "1d", 0.5, 0.5, 0], ["Te", "4n", 0.2587, 0.2587, 0.2683]], "relaxed_in": "r²SCAN+rVV10", "starting_structure": "a calculated one, made by putting other elements into a structure from the Materials Project or the Crystallography Open Database and relaxing it with the learned potential PET-OMat", "slab": {"atoms": 24, "thickness_A": 18.9, "surface_cell": {"a": 5.97, "b": 6.31, "gamma": 90.0}}}, "values": {"mean_surface_energy_J_per_m2": null, "ionisation_energy_eV": null, "electron_affinity_eV": null}, "ground_state": {"method": "r²SCAN+rVV10", "program": "dft", "energy_above_hull_meV_per_atom": 0, "magnetic_order": "none"}, "notes_on_the_results": {"notes": ["As cut, the slab has an electric field inside, from a polar cut or from charge that passes between its sides, and it wasn't relaxed. Another termination of this face needn't have one. Such a field tilts a slab's levels, and makes its energy depend on its thickness. So its figures are unreliable, and none is given as a value."], "on_the_method": {"known_error": "None applies, since it gives no value."}}, "run_times": {"this_property": ["The learned potential PET-OMat, first guess at the structure, which DFT may not use (8 atoms): 11 s on 4 vCPUs (AMD EPYC).", "The learned potential PET-OMat, screening and relaxations of candidate slabs, 3 runs (at most 128 atoms): from 61 s (1 face) to 5.0 min (12 faces) on 16 vCPUs (AMD EPYC), summing to 7.8 min.", "r²SCAN+rVV10 single point, 9 runs: from 14 s (8 atoms, 891 k-points) to 1.9 min (24 atoms, 90 k-points, cell with vacuum) on 16 vCPUs, summing to 6.7 min.", "r²SCAN+rVV10 single point, 11 runs: from 11 s (8 atoms, 4×4×4 k-mesh) to 78 s (8 atoms, 990 k-points) on 4 vCPUs, summing to 7.4 min.", "r²SCAN+rVV10 relaxation in a fixed cell, 3 runs (cell with vacuum): from 56 s (24 atoms, 6 k-points, 7 steps) to 1.8 min (48 atoms, 4 k-points, 5 steps) on 4 vCPUs, summing to 4.4 min.", "r²SCAN+rVV10 relaxation in a fixed cell, 3 runs (cell with vacuum): from 38 s (48 atoms, 4 k-points, 4 steps) to 41 s (40 atoms, 6 k-points, 4 steps) on 16 vCPUs (AMD EPYC), summing to 2.0 min.", "r²SCAN+rVV10 single point with band energies, 3 runs (cell with vacuum): from 63 s (48 atoms, 9 k-points, bands at 13 k-points) to 2.3 min (40 atoms, 12 k-points, bands at 29 k-points) on 16 vCPUs (AMD EPYC), summing to 4.5 min.", "r²SCAN+rVV10 single point with band energies, 2 runs (8 atoms, bands at 1 k-point): 10 s (54 k-points) and 10 s (36 k-points) on 4 vCPUs (AMD EPYC).", "HSE06 single point with band energies, 2 runs (8 atoms, 54 k-points): 17 s (bands at 1 k-point) and 21 s (bands at 7 k-points) on 16 vCPUs (AMD EPYC).", "HSE06 single point, 3 runs (cell with vacuum): from 71 s (32 atoms, 4 k-points) to 2.1 min (48 atoms, 4 k-points) on 16 vCPUs, summing to 4.6 min.", "Together these used 7.8 vCPU-hours.", "These runs were for 5 cuts of its faces together."]}}